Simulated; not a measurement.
{"formula": "La3BeInS7", "space_group": "P6_3", "property": "infrared spectrum", "method": {"name": "r²SCAN, from the harmonic vibrations at Γ and the Born charges", "program": "dft", "known_error": "In our tests of r²SCAN on 200 measured infrared and Raman lines of 41 crystals, half of the frequencies were within 1.6% and nine in ten within 7%, soft ones worst, but no intensity was compared with a measurement."}, "notes": ["By symmetry, the optical modes are 12E2, seen in Raman spectra alone; 11A + 11E1, seen in both Raman and infrared spectra; and 12B, seen in neither.", "Only a few kinds of bond are examined in naming a mode's motion, so it may also stretch others.", "The lines are at their harmonic, transverse frequencies. Stability away from Γ wasn't calculated. Intensities are areas, averaged over directions and for a mole of the formula as it's written. A relative one has the largest as 100, and is null where symmetry forbids the line. Brackets give the direction of the field that is absorbed. Only the main shares of the kinetic energy are given.", "The remaining notes are on the crystal's structure and ground state.", "The gap in r²SCAN is typically 20 to 30% too narrow, by our tests."], "caution": "Some of these results are doubtful; see the notes after them.", "values": {"infrared_active_lines": 22, "strongest_line_cm-1": 459, "its_intensity_km_per_mol": 1054, "total_intensity_km_per_mol": 6788, "highest_polar_longitudinal_frequency_cm-1": 495, "lines": [{"frequency_cm-1": 53, "symmetry": "A (∥ c)", "relative_intensity": 2, "raman_active": true, "kinetic_energy": "La 63%, S 22%"}, {"frequency_cm-1": 67, "symmetry": "A (∥ c)", "relative_intensity": 4, "raman_active": true, "kinetic_energy": "La 44%, In 36%, S 20%"}, {"frequency_cm-1": 69, "symmetry": "E2", "relative_intensity": null, "raman_active": true, "kinetic_energy": "La 91%"}, {"frequency_cm-1": 70, "symmetry": "E1 (⊥ c)", "relative_intensity": 1, "raman_active": true, "kinetic_energy": "La 86%"}, {"frequency_cm-1": 72, "symmetry": "B", "relative_intensity": null, "raman_active": false, "kinetic_energy": "La 90%"}, {"frequency_cm-1": 78, "symmetry": "E2", "relative_intensity": null, "raman_active": true, "kinetic_energy": "La 77%"}, {"frequency_cm-1": 84, "symmetry": "E1 (⊥ c)", "relative_intensity": 1, "raman_active": true, "kinetic_energy": "La 58%, In 33%"}, {"frequency_cm-1": 85, "symmetry": "B", "relative_intensity": null, "raman_active": false, "kinetic_energy": "La 82%, S 15%"}, {"frequency_cm-1": 94, "symmetry": "E2", "relative_intensity": null, "raman_active": true, "kinetic_energy": "In 80%"}, {"frequency_cm-1": 113, "symmetry": "E1 (⊥ c)", "relative_intensity": 7, "raman_active": true, "kinetic_energy": "La 54%, S 27%, In 18%"}, {"frequency_cm-1": 114, "symmetry": "E2", "relative_intensity": null, "raman_active": true, "kinetic_energy": "La 84%"}, {"frequency_cm-1": 139, "symmetry": "B", "relative_intensity": null, "raman_active": false, "kinetic_energy": "La 90%"}, {"frequency_cm-1": 147, "symmetry": "A (∥ c)", "relative_intensity": 27, "raman_active": true, "kinetic_energy": "S 66%, In 19%, La 15%"}, {"frequency_cm-1": 147, "symmetry": "E1 (⊥ c)", "relative_intensity": 79, "raman_active": true, "kinetic_energy": "S 78%, La 19%"}, {"frequency_cm-1": 155, "symmetry": "A (∥ c)", "relative_intensity": 41, "raman_active": true, "kinetic_energy": "S 57%, La 41%"}, {"frequency_cm-1": 160, "symmetry": "E1 (⊥ c)", "relative_intensity": 96, "raman_active": true, "kinetic_energy": "S 81%"}, {"frequency_cm-1": 166, "symmetry": "E2", "relative_intensity": null, "raman_active": true, "kinetic_energy": "S 80%"}, {"frequency_cm-1": 169, "symmetry": "B", "relative_intensity": null, "raman_active": false, "kinetic_energy": "S 86%"}, {"frequency_cm-1": 169, "symmetry": "A (∥ c)", "relative_intensity": 53, "raman_active": true, "kinetic_energy": "La 63%, S 32%"}, {"frequency_cm-1": 176, "symmetry": "A (∥ c)", "relative_intensity": 14, "raman_active": true, "kinetic_energy": "S 84%"}, {"frequency_cm-1": 177, "symmetry": "B", "relative_intensity": null, "raman_active": false, "kinetic_energy": "In 61%, S 31%"}, {"frequency_cm-1": 186, "symmetry": "E2", "relative_intensity": null, "raman_active": true, "kinetic_energy": "S 91%", "motion": "turns BeS₄ groups"}, {"frequency_cm-1": 195, "symmetry": "E1 (⊥ c)", "relative_intensity": 5, "raman_active": true, "kinetic_energy": "S 95%", "motion": "turns BeS₄ groups"}, {"frequency_cm-1": 201, "symmetry": "B", "relative_intensity": null, "raman_active": false, "kinetic_energy": "S 96%"}, {"frequency_cm-1": 203, "symmetry": "E2", "relative_intensity": null, "raman_active": true, "kinetic_energy": "S 97%"}, {"frequency_cm-1": 212, "symmetry": "A (∥ c)", "relative_intensity": 10, "raman_active": true, "kinetic_energy": "S 88%"}, {"frequency_cm-1": 214, "symmetry": "E1 (⊥ c)", "relative_intensity": 43, "raman_active": true, "kinetic_energy": "S 92%"}, {"frequency_cm-1": 214, "symmetry": "B", "relative_intensity": null, "raman_active": false, "kinetic_energy": "S 77%, La 18%", "motion": "shifts BeS₄ groups"}, {"frequency_cm-1": 217, "symmetry": "E2", "relative_intensity": null, "raman_active": true, "kinetic_energy": "S 93%"}, {"frequency_cm-1": 226, "symmetry": "E1 (⊥ c)", "relative_intensity": 39, "raman_active": true, "kinetic_energy": "S 94%", "motion": "bends BeS₄ groups"}, {"frequency_cm-1": 234, "symmetry": "E2", "relative_intensity": null, "raman_active": true, "kinetic_energy": "S 94%", "motion": "stretches In–S"}, {"frequency_cm-1": 245, "symmetry": "E2", "relative_intensity": null, "raman_active": true, "kinetic_energy": "S 96%"}, {"frequency_cm-1": 258, "symmetry": "E1 (⊥ c)", "relative_intensity": 36, "raman_active": true, "kinetic_energy": "S 86%", "motion": "stretches In–S"}, {"frequency_cm-1": 272, "symmetry": "B", "relative_intensity": null, "raman_active": false, "kinetic_energy": "S 100%"}, {"frequency_cm-1": 275, "symmetry": "E2", "relative_intensity": null, "raman_active": true, "kinetic_energy": "S 96%", "motion": "bends BeS₄ groups"}, {"frequency_cm-1": 286, "symmetry": "A (∥ c)", "relative_intensity": 3, "raman_active": true, "kinetic_energy": "S 97%", "motion": "bends BeS₄ groups"}, {"frequency_cm-1": 290, "symmetry": "B", "relative_intensity": null, "raman_active": false, "kinetic_energy": "S 81%, In 19%", "motion": "stretches In–S"}, {"frequency_cm-1": 297, "symmetry": "A (∥ c)", "relative_intensity": 2, "raman_active": true, "kinetic_energy": "S 98%", "motion": "stretches In–S"}, {"frequency_cm-1": 305, "symmetry": "B", "relative_intensity": null, "raman_active": false, "kinetic_energy": "S 94%", "motion": "bends BeS₄ groups"}, {"frequency_cm-1": 308, "symmetry": "A (∥ c)", "relative_intensity": 11, "raman_active": true, "kinetic_energy": "S 99%", "motion": "stretches Be–S symmetrically"}, {"frequency_cm-1": 312, "symmetry": "E1 (⊥ c)", "relative_intensity": 0, "raman_active": true, "kinetic_energy": "S 86%"}, {"frequency_cm-1": 316, "symmetry": "B", "relative_intensity": null, "raman_active": false, "kinetic_energy": "S 96%", "motion": "stretches Be–S symmetrically"}, {"frequency_cm-1": 459, "symmetry": "E1 (⊥ c)", "relative_intensity": 100, "raman_active": true, "kinetic_energy": "Be 87%", "motion": "stretches Be–S antisymmetrically"}, {"frequency_cm-1": 468, "symmetry": "A (∥ c)", "relative_intensity": 70, "raman_active": true, "kinetic_energy": "Be 92%", "motion": "stretches Be–S antisymmetrically"}, {"frequency_cm-1": 477, "symmetry": "E2", "relative_intensity": null, "raman_active": true, "kinetic_energy": "Be 85%", "motion": "stretches Be–S antisymmetrically"}, {"frequency_cm-1": 478, "symmetry": "B", "relative_intensity": null, "raman_active": false, "kinetic_energy": "Be 92%", "motion": "stretches Be–S antisymmetrically"}]}, "structure": {"cell": {"a": 10.202, "c": 6.213}, "sites": [["La", "6c", 0.1416, 0.3947, 0], ["Be", "2b", "1/3", "2/3", 0.4124], ["In", "2a", 0, 0, 0.2943], ["S", "2b", "1/3", "2/3", 0.759], ["S", "6c", 0.0871, 0.2364, 0.5525], ["S", "6c", 0.1133, 0.5916, 0.282]], "relaxed_in": "r²SCAN", "starting_structure": "a calculated one from the Materials Project"}, "ground_state": {"method": "r²SCAN", "program": "dft", "energy_above_hull_meV_per_atom": 76, "magnetic_order": "none"}, "notes_on_the_results": {"notes": ["The second strongest line, at 160 cm⁻¹, is 96% as strong as the strongest, so a small error could make them change places.", "The Born charges, as means over directions and each element's atoms, are 4.24 for La, 1.79 for Be, 3.30 for In and −2.54 for S. A line's dipole needn't follow from the mean Born charges, since their principal values run from 3.42 to 5.15 for La, from 2.88 to 4.15 for In and from −3.28 to −1.93 for S."]}, "run_times": {"this_property": ["r²SCAN DFPT Γ-point phonons, permittivity and Born charges with their ground state (24 atoms, 45 k-points, further k-points of its own for the field's response): 75 s on 16 vCPUs (AMD EPYC)."]}}